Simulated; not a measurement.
{"conductor": "NiAl (CsCl type)", "fault": "Ni-rich antiphase boundary on (1 1 1), with the vector 1/2[1 -1 1]", "series": ["Planar faults in NiAl (CsCl type)", "The transition-metal-rich antiphase boundary on (1 1 1), with the vector 1/2[1 -1 1], in CsCl type conductors"], "method_of_the_energies": "Plane-wave PAW DFT in our DFT code, at 0 K, without vibrations or spin–orbit coupling. The periodic cell has 42 atoms, and two faults about 17 Å apart, which an inversion makes alike. r²SCAN relaxed its atoms (to 0.015 eV/Å, on a coarser mesh, and without the program's test for saddles) and its third vector. The energies are single points on a mesh of 824 k-points in the whole zone, in 2 layers along the normal, with a Gaussian smearing of 0.15 eV extrapolated to none, and with the search for lower electronic states on. Those in PBEsol and RPBE are on r²SCAN's structures, scaled evenly to each method's own bulk volume. The plane waves fade out smoothly around 480 eV in r²SCAN, 450 eV in PBEsol and 450 eV in RPBE. The fault's energy is the excess over the perfect crystal, on the same k-points in the plane, so that much of their error cancels. This fault is off the crystal's composition, so its energy depends on the chemical potential of Al. It's given at that of elemental Al, the highest possible, at which the compound needn't be stable. It falls by 1.12 J/m² for each eV by which that potential is lower.", "method_of_the_resistance": "Landauer transmission at zero bias between two semi-infinite perfect crystals, from plane-wave PAW DFT in our DFT code, in r²SCAN, PBEsol and LAK (the meta-GGA of Lebeda, Aschebrock and Kümmel), all on one structure. The junction's potential comes from a slab of 58 atoms, with about 15 Å or more of each crystal, k-points that span 38 Å or more, a Gaussian smearing of 0.1 eV and no search for lower electronic states. The program then solved that slab again with Fermi–Dirac occupations at 300 K, on k-points that it chose for an error of 2% in the resistance (400 inequivalent ones in r²SCAN, where the table of runs counts the first run's). Each crystal's potential comes from a bulk run of its own. The plane waves fade out smoothly around 480 eV in r²SCAN, 360 eV in PBEsol and 570 eV in LAK. The conductance per area, G, is averaged over the electrons' energies at 300 K, with the atoms at rest, and is summed over 1,441 inequivalent k-points in r²SCAN, which the program refined. With G₁ and G₂ the perfect crystals' ballistic conductances, the specific resistance is 1/G − (1/G₁ + 1/G₂)/2, a formula that takes the arriving electrons' directions to be randomised. 1 fΩ m² is 10⁻¹⁵ Ω m². The junction is one fault of the periodic cell, cut midway to the next on each side, and not relaxed again.", "structure_found_by": "The crystal above a plane was moved by the vector, which has a part along the normal, so that atomic layers are missing or doubled there. The plane's place was chosen to leave it Ni-rich. r²SCAN relaxed that from a shaken start, in its smallest repeat. So it's the sharp fault, with no search for a wider or rebuilt one.", "tests": "For four faults in Cu, Ru and NiAl, a cell about 1.5 times as long, on finer meshes, changed the energy by under 1% and the resistance by under 3%. On 15 ordered grain boundaries in 11 conductors, 25 Å of each crystal in the slab changed the resistance by at most 0.5%. As a second code, SIESTA with TBtrans repeated 21 of our smaller general boundaries and faults in PBEsol, on the same structures and by the same formula. Of those, 9 had guests, and all were drawn at random. Our DFT code's whole resistance differed from SIESTA's by a median 0.9%, and by at most 19%.", "lab_check": "We found no usable measurement of the resistance of a boundary or fault in such a compound. On elemental metals' clean boundaries this method missed its lab check, as in earlier studies, since real polycrystals resisted up to several times as much. These energies haven't been compared with measurements.", "geometry": {"r²SCAN_lattice_constants_A": [2.864, 2.864, 2.864], "further_slide_as_it_relaxed_A": 0.0, "Al_atoms_beyond_the_formula's_per_nm2": -7.0}, "energy_at_the_chemical_potential_of_elemental_Al_J_m2": {"r²SCAN": 1.812, "PBEsol": 1.725, "RPBE": 1.546}, "resistance": {"r²SCAN": {"specific_resistance_fOhm_m2": 0.284, "conductance_per_fOhm_m2": 0.8257, "perfect_crystal's_ballistic_conductance_per_fOhm_m2": 1.08, "percent_of_channels_reflected": 23.4, "program's_estimate_of_the_k_sum's_error_in_the_conductance_percent": 0.5}, "PBEsol": {"specific_resistance_fOhm_m2": 0.283, "conductance_per_fOhm_m2": 0.8288, "perfect_crystal's_ballistic_conductance_per_fOhm_m2": 1.08, "percent_of_channels_reflected": 23.4, "program's_estimate_of_the_k_sum's_error_in_the_conductance_percent": 0.6}, "LAK": {"specific_resistance_fOhm_m2": 0.292, "conductance_per_fOhm_m2": 0.8197, "perfect_crystal's_ballistic_conductance_per_fOhm_m2": 1.08, "percent_of_channels_reflected": 23.9, "program's_estimate_of_the_k_sum's_error_in_the_conductance_percent": 0.4}}, "its_range_across_methods_as_percent_of_their_mean": 3.2, "resistivity_that_one_such_fault_across_a_line_every_10_nm_would_add_uOhm_cm": {"r²SCAN": 2.84, "PBEsol": 2.83, "LAK": 2.92}, "copper_by_the_same_methods": {"of": "the mean of six asymmetric high-angle grain boundaries", "specific_resistance_fOhm_m2": {"r²SCAN": 0.185, "PBEsol": 0.184, "LAK": 0.19}, "this_one's_over_that": {"r²SCAN": 1.5, "PBEsol": 1.5, "LAK": 1.5}}, "the_fault": {"about": "In r²SCAN, against the perfect crystal with as many atoms, so that the excess volume and the changes in pairs include the change of composition. An atom is disturbed if its dozen or so nearest neighbours lie, as a root mean square, over 0.25 Å from their places on either side, where one of the wrong element counts as missing.", "repeat's_area_A2": 14.2, "excess_volume_A3_per_A2": 0.04, "disturbed_atoms_per_nm2": 42.2, "thickness_of_their_layer_A": 4.2, "change_in_pairs_within_2.67_A_per_nm2": {"Al–Al": 7.0, "Al–Ni": -42.2, "Ni–Ni": 35.2}, "shortest_distances_A": {"Al–Al": {"here": 2.57, "in_the_bulk": 2.86}, "Al–Ni": {"here": 2.44, "in_the_bulk": 2.48}, "Ni–Ni": {"here": 2.52, "in_the_bulk": 2.86}}, "roomiest_hole's_distance_to_its_atoms_A": {"here": 1.63, "in_the_bulk": 1.6}}, "structure": {"repeat_in_the_plane_A": [[4.05, 0.0, 0.0], [2.025, 3.5074, 0.0]], "lower_crystal": {"fills_the_heights_below_A": -0.413, "vectors_A": [[-2.025, -3.5074, 0.0], [2.025, -3.5074, 0.0], [0.0, -2.3383, 1.6534]], "atoms_A": [["Ni", 0.0, 0.0, 0.0], ["Al", 0.0, 0.0, 2.48]]}, "atoms_between_A": [["Ni", 0.0, 0.0, 0.0], ["Al", 4.05, 2.339, 0.828], ["Ni", 2.025, 1.17, 1.65], ["Al", 0.0, 0.001, 2.48], ["Ni", 4.051, 2.339, 3.305], ["Al", 2.026, 1.17, 4.136], ["Ni", 0.001, 0.002, 4.957], ["Al", 4.051, 2.34, 5.79], ["Ni", 2.026, 1.171, 6.603], ["Al", 0.001, 0.002, 7.417], ["Ni", 4.051, 2.34, 8.229], ["Ni", 2.025, 1.169, 9.175], ["Al", 0.0, 0.0, 9.987], ["Ni", 4.05, 2.338, 10.801], ["Al", 2.025, 1.169, 11.614], ["Ni", -0.001, 0.0, 12.447], ["Al", 4.049, 2.339, 13.268], ["Ni", 2.024, 1.17, 14.1], ["Al", -0.001, 0.0, 14.924], ["Ni", 4.048, 2.338, 15.755], ["Al", 2.023, 1.169, 16.576], ["Ni", -0.002, 0.0, 17.404]], "upper_crystal": {"fills_the_heights_above_A": 17.818, "vectors_A": [[-2.025, -3.5074, 0.0], [2.025, -3.5074, 0.0], [0.0, -2.3383, 1.6534]], "atoms_A": [["Ni", -0.002, 0.0, 17.404], ["Al", -0.002, 0.0, 19.884]]}}, "run_times": ["r²SCAN relaxation of the bulk, in our DFT code, 2 runs (1 to 2 atoms): 6 to 7 s each on 16 vCPUs (AMD EPYC).", "r²SCAN relaxation of the faulted cell, in our DFT code (42 atoms): 10 s on one H100.", "r²SCAN single points of the grains' perfect crystals, in our DFT code, 2 runs (2 atoms): 7 to 20 s each on one H100.", "r²SCAN single point of the bicrystal, in our DFT code (42 atoms): 33 s on one H200.", "PBEsol relaxation of the bulk, in our DFT code, 2 runs (1 to 2 atoms): 5 to 6 s each on 16 vCPUs (AMD EPYC).", "PBEsol single point of the bicrystal, in our DFT code (42 atoms): 28 s on one H100.", "PBEsol single points of the grains' perfect crystals, in our DFT code (2 atoms): 22 s on one H200.", "RPBE relaxation of the bulk, in our DFT code, 2 runs (1 to 2 atoms): 6 s each on 16 vCPUs (AMD EPYC).", "RPBE single point of the bicrystal, in our DFT code (42 atoms): 20 s on one H200.", "RPBE single points of the grains' perfect crystals, in our DFT code (2 atoms): 25 s on one H200.", "r²SCAN single point of elemental Al, in our DFT code (1 atoms): 7 s on 16 vCPUs (AMD EPYC).", "PBEsol single point of elemental Al, in our DFT code (1 atoms): 6 s on 16 vCPUs (AMD EPYC).", "RPBE single point of elemental Al, in our DFT code (1 atoms): 6 s on 16 vCPUs (AMD EPYC).", "r²SCAN transmission in our DFT code (58 atoms): 77 s on one H200.", "PBEsol transmission in our DFT code (58 atoms): 50 s on one H200.", "LAK transmission in our DFT code (58 atoms): 80 s on one H200."]}